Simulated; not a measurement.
{"formula": "Rb3Ti3O(PO4)3(P2O7)", "space_group": "Pca2_1", "property": "relaxed structure and ground state", "method": {"name": "BLYP", "program": "dft", "in_general": "The crystal is relaxed with density functional theory in a plane-wave PAW code, using BLYP, a GGA functional, with spin. DFT starts from a learned potential's guess (PET-MAD or PET-OMat) where that lies near the starting structure, and from the starting structure too where the guess goes far. A few collinear magnetic orders are tried wherever a moment survives, and the relaxation keeps the starting symmetry unless such an order lowers it. All this is at 0 K, for perfectly ordered crystals, without zero-point energy, spin–orbit coupling, a Hubbard U or long-range dispersion forces."}, "values": {"volume_Å3_per_atom": 14.75, "density_g_per_cm3": 3.18, "formation_energy_eV_per_atom": -2.572, "band_gap_eV": 2.5, "least_direct_gap_eV": 2.53, "magnetic_order": "none"}, "structure": {"cell": {"a": 18.79, "b": 6.418, "c": 15.163}, "sites": [["Rb", "4a", 0.1501, 0.1349, 0], ["Rb", "4a", 0.1525, 0.135, 0.5551], ["Rb", "4a", 0.1754, 0.16, 0.2784], ["Ti", "4a", 0.0457, 0.745, 0.156], ["Ti", "4a", 0.0499, 0.7451, 0.3922], ["Ti", "4a", 0.1463, 0.7511, 0.7799], ["P", "4a", -0.0009, 0.2467, 0.4234], ["P", "4a", 0.0082, 0.7534, 0.6253], ["P", "4a", 0.1009, 0.2527, 0.7778], ["P", "4a", 0.2235, 0.6444, 0.1267], ["P", "4a", 0.2259, 0.6456, 0.4349], ["O", "4a", 0.0198, 0.7566, 0.0218], ["O", "4a", 0.0274, 0.7566, 0.5268], ["O", "4a", 0.0371, 0.4424, 0.1486], ["O", "4a", 0.041, 0.0581, 0.1487], ["O", "4a", 0.0442, 0.4425, 0.3999], ["O", "4a", 0.0478, 0.0581, 0.3996], ["O", "4a", 0.0542, 0.2491, 0.8619], ["O", "4a", 0.0573, 0.2489, 0.6913], ["O", "4a", 0.0698, 0.7603, 0.8664], ["O", "4a", 0.0689, 0.7495, 0.2731], ["O", "4a", 0.078, 0.7609, 0.6812], ["O", "4a", 0.149, 0.7495, 0.1242], ["O", "4a", 0.1479, 0.4519, 0.779], ["O", "4a", 0.1528, 0.0644, 0.7794], ["O", "4a", 0.1535, 0.7526, 0.4161], ["O", "4a", 0.2162, 0.758, 0.8799], ["O", "4a", 0.2231, 0.4104, 0.1289], ["O", "4a", 0.2263, 0.4118, 0.4314], ["O", "4a", 0.2401, 0.7323, 0.5354], ["O", "4a", 0.2303, 0.7554, 0.6973]], "relaxed_in": "BLYP", "starting_structure": "a measured one from the Crystallography Open Database", "before_relaxation": {"space_group": "Pca2_1", "cell": {"a": 18.281, "b": 6.293, "c": 14.773}, "sites": [["Rb", "4a", 0.1493, 0.1345, 0], ["Rb", "4a", 0.1544, 0.1315, 0.5541], ["Rb", "4a", 0.1751, 0.1556, 0.2783], ["Ti", "4a", 0.0444, 0.7429, 0.1531], ["Ti", "4a", 0.051, 0.7427, 0.3904], ["Ti", "4a", 0.1474, 0.7527, 0.7808], ["P", "4a", 0.0018, 0.246, 0.4208], ["P", "4a", 0.0098, 0.7555, 0.6241], ["P", "4a", 0.1029, 0.2556, 0.7772], ["P", "4a", 0.2228, 0.645, 0.1281], ["P", "4a", 0.2265, 0.6449, 0.4366], ["O", "4a", 0.0163, 0.7577, 0.0199], ["O", "4a", 0.0284, 0.7577, 0.5237], ["O", "4a", 0.0357, 0.4382, 0.1477], ["O", "4a", 0.0393, 0.0532, 0.1478], ["O", "4a", 0.0494, 0.4421, 0.396], ["O", "4a", 0.0506, 0.0568, 0.396], ["O", "4a", 0.054, 0.2557, 0.8624], ["O", "4a", 0.0594, 0.2524, 0.6902], ["O", "4a", 0.0672, 0.7606, 0.862], ["O", "4a", 0.071, 0.748, 0.269], ["O", "4a", 0.0819, 0.7624, 0.6776], ["O", "4a", 0.1481, 0.7482, 0.1167], ["O", "4a", 0.1518, 0.4552, 0.78], ["O", "4a", 0.1548, 0.0643, 0.7798], ["O", "4a", 0.1546, 0.7575, 0.4126], ["O", "4a", 0.2128, 0.7625, 0.887], ["O", "4a", 0.2221, 0.4075, 0.1323], ["O", "4a", 0.2277, 0.4116, 0.4312], ["O", "4a", 0.2347, 0.7253, 0.5399], ["O", "4a", 0.2357, 0.7586, 0.7039]]}}, "measured": ["The calculation began from the structure of COD 2010096 (Duhlev, Acta Crystallographica Section C, 1994, doi:10.1107/S010827019400079X)."], "notes_on_the_results": {"notes": ["Relaxed Rb₃Ti₃O(PO₄)₃(P₂O₇): space group Pca2_1, 124 atoms in the primitive cell, 14.75 Å³ per atom, 3.18 g/cm³", "Neighbours: Rb1 has 11 O at 2.86 to 3.49 Å [1 more O at 3.67 Å]. Rb2 has 10 O at 2.83 to 3.43 Å [1 more O at 3.57 Å]. Rb3 has 12 O at 2.92 to 3.73 Å [1 more O at 3.81 Å]. Ti1, Ti2 and Ti3 have 6 O at 1.83 to 2.09 Å [TiO₆ octahedron, uneven bonds, angles 84 to 95°]. P1, P2, P3, P4 and P5 have 4 O at 1.50 to 1.64 Å. O1, O2, O4, O6 and O15 have 1 P at 1.53 to 1.56 Å, 1 Ti at 1.98 to 2.09 Å (P–O–Ti 143 to 177°) and 2 Rb at 3.09 to 3.46 Å. O3 and O13 have 1 P at 1.55 to 1.56 Å and 1 Ti at 1.92 to 1.95 Å (P–O–Ti 144 to 149°). O5, O9, O11, O16 and O20 have 1 P at 1.55 to 1.56 Å, 1 Ti at 1.95 to 2.02 Å (P–O–Ti 148 to 171°) and 1 Rb at 3.27 to 3.57 Å. O7, O8 and O12 have 1 P at 1.55 to 1.56 Å, 1 Ti at 2.00 to 2.01 Å (P–O–Ti 137 to 150°) and 1 Rb at 2.83 to 3.11 Å. O10 has 2 Ti at 1.83 and 1.84 Å (155° apart) and 1 Rb at 3.31 Å. O14 has 1 P at 1.55 Å, 1 Ti at 2.01 Å (P–O–Ti 138°) and 3 Rb (1 at 3.28, 1 at 3.38 and 1 at 3.43 Å). O17 and O18 have 1 P at 1.50 Å and 3 Rb at 2.92 to 3.14 Å. O19 has 2 P at 1.64 Å (137° apart) and 2 Rb at 3.08 and 3.35 Å. The shortest Rb–P distance is 3.57 Å, Ti–Ti 3.58 Å, Rb–Rb 3.80 Å and Rb–Ti 3.95 Å.", "Formation energy: −2.572 eV per atom, from bcc Rb (space group Im-3m), hcp Ti (space group P6_3/mmc), black P (space group Cmce; measured enthalpies usually start from red P or else from white P, which lies higher) and O₂ molecules.", "Magnetism: no moments survive from a start with parallel spins.", "Band gap (BLYP): 2.50 eV, indirect, from Γ to a point near k = (0, 0.3, 0). At their nearest, the two edges' k-points lie 0.29 Å⁻¹ apart. The least direct gap is 2.53 eV, at Γ. Here k is in the reciprocal axes of the conventional cell."]}, "run_times": {"this_calculation": ["The learned potential PET-MAD, first guess at the structure, which DFT may not use (124 atoms): 45 s on 4 vCPUs (AMD EPYC).", "BLYP single point, 2 runs (124 atoms): 58 s (6 k-points, spin-polarised) and 89 s (30 k-points) on 16 vCPUs (AMD EPYC).", "BLYP relaxation (124 atoms, 6 k-points, 8 steps): 86 s on 16 vCPUs (AMD EPYC).", "BLYP single point with band energies, 3 runs (124 atoms, 6 k-points): from 60 s (bands at 10 k-points) to 3.1 min (bands at 24 k-points) on 16 vCPUs, summing to 5.3 min.", "Together these used 2.5 vCPU-hours."]}}